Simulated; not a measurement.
{"formula": "Co2AuGe4", "space_group": "R-3m", "property": "surface energy and work function", "of": {"face": "(1 0 -1 4)", "terminations": ["Ge, with CoGe at 0.57 Å beneath it as cut", "Au, with Ge at 0.63 Å beneath it as cut"]}, "method": {"name": "r²SCAN on a slab", "program": "dft", "known_error": "In our r²SCAN tests, work functions were 0.2 eV too low on average and up to 0.7 (37 faces of 16 crystals), and five elements' mean surface energies within 21% of measurement; compounds' are untested."}, "notes": ["The slab has no spin, so any moment that Co would take up at the face is left out.", "The surface stress is rough: in our test on one face of a metal, it went from 0.8 to 1.9 N/m with the mesh and the thickness.", "The cut breaks 10.9 Co–Ge (2.38 to 2.41 Å), 8.2 Au–Ge (2.73 Å), 2.7 Co–Au (2.60 Å) and 2.7 Ge–Ge (2.67 Å) bonds per nm², for the two new faces together.", "The slab's two sides differ, so its energy and stress are their means, and any pair of numbers is in the order of the terminations.", "The slab is bare and stoichiometric. A learned potential (PET-OMat) chose its cut and starting positions, from which r²SCAN relaxed it, with its middle held. A reconstruction may have been missed, and no other thickness was tried.", "The values leave out spin–orbit coupling.", "The remaining notes are on the crystal's structure and ground state.", "r²SCAN puts the magnetic metals Cr, Fe and Co too low in energy beside many of their compounds, so one that has been made can seem unstable, most of all where that element is among its competing phases."], "values": {"mean_surface_energy_J_per_m2": 1.12, "work_function_eV": [4.65, 4.74], "mean_tensile_surface_stress_averaged_over_directions_N_per_m": 0.2, "outer_atoms_move_out_from_slab_middle_A": [{"Ge": 0.04}, {"Au": -0.72}]}, "structure": {"cell": {"a": 3.812, "c": 25.642}, "sites": [["Co", "6c", 0, 0, 0.1013], ["Au", "3a", 0, 0, 0], ["Ge", "6c", 0, 0, 0.1963], ["Ge", "6c", 0, 0, 0.3965]], "relaxed_in": "r²SCAN", "starting_structure": "a calculated one from the Alexandria database", "slab": {"atoms": 28, "thickness_A": 11.7, "surface_cell": {"a": 3.81, "b": 9.61, "gamma": 90.0}}}, "ground_state": {"method": "r²SCAN", "program": "dft", "energy_above_hull_meV_per_atom": 47, "magnetic_order": "none"}, "notes_on_the_results": {"notes": ["Another cut of this face gives 1.11 J/m²."]}, "run_times": {"this_property": ["The learned potential PET-OMat, first guess at the structure, which DFT may not use (7 atoms): 18 s on 4 vCPUs (Intel Xeon).", "The learned potential PET-OMat, screening and relaxations of candidate slabs, 3 runs (at most 112 atoms): from 33 s (1 face) to 5.8 min (14 faces) on 16 vCPUs, summing to 7.2 min.", "r²SCAN relaxation in a fixed cell, 2 runs (cell with vacuum): 19 s (14 atoms, 100 k-points, 4 steps) and 2.2 min (28 atoms, 50 k-points, 5 steps) on 4 vCPUs (Intel Xeon 6975P-C).", "r²SCAN relaxation in a fixed cell, 2 runs (cell with vacuum, 5 steps): 59 s (28 atoms, 40 k-points) and 1.9 min (56 atoms, 20 k-points) on 16 vCPUs (Intel Xeon).", "r²SCAN single point (28 atoms, 105 k-points, cell with vacuum): 5 s on one H100 GPU.", "r²SCAN single point, 5 runs: from 46 s (14 atoms, 225 k-points, cell with vacuum) to 3.7 min (7 atoms, 2,100 k-points) on 4 vCPUs (Intel Xeon), summing to 11 min.", "r²SCAN single point, 2 runs (cell with vacuum): 2.3 min (28 atoms, 90 k-points) and 3.9 min (56 atoms, 48 k-points) on 16 vCPUs (Intel Xeon).", "Together these used 5.3 vCPU-hours and 5 s of an H100.", "These runs were for 4 cuts of its faces together."]}}